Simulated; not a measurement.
{"formula": "AgCoO2", "space_group": "P6_3/mmc", "property": "refractive index and optical absorption", "method": {"name": "r²SCAN+U by independent particles, moved to HSE06's gap, without excitons, local fields, phonons or spin–orbit coupling", "program": "dft", "known_error": "In our test on pyrite, in which so large a shift was set by d levels, this method put the edge of absorption over 1 eV too high."}, "notes": ["The onsets share the error of HSE06's gap. In our tests on eight compounds of Cr, Fe, Co or Ni without moments, HSE06's gap was always wider than the measured one, by 0.5 to 2.3 eV, about as much as it lay above plain r²SCAN's.", "Coordinates of k are in the reciprocal axes of the conventional cell.", "The remaining notes are on the crystal's structure and ground state.", "r²SCAN+U puts Cu's and Ag's filled d levels too high, so such a compound's gap is typically 0.8 to 1.5 eV too narrow, and can close."], "caution": "Some of these results are doubtful; see the notes after them.", "values": {"refractive_index_at_long_wavelengths": 2.67, "electronic_permittivity": 7.14, "refractive_index_at_589_nm": 2.87, "refractive_index_at_589_nm_by_polarisation": {"across c": 2.91, "along c": 2.77}, "birefringence_at_long_wavelengths": 0.125, "birefringence_at_589_nm": 0.147, "abbe_number": 11, "onset_of_direct_absorption_at_1_per_μm_eV": 3.52, "onset_above_band_gap_eV": 0.77, "onset_of_direct_absorption_at_10_per_μm_eV": 3.66, "direct_absorption_at_589_nm_per_μm": 0, "efficiency_of_an_ideal_solar_cell_0.5_μm_thick_by_direct_absorption_percent": 0.9}, "structure": {"cell": {"a": 2.867, "c": 12.254}, "sites": [["Ag", "2c", "1/3", "2/3", 0.25], ["Co", "2a", 0, 0, 0], ["O", "4f", "1/3", "2/3", 0.0784]], "relaxed_in": "r²SCAN+U (U = 2.3 eV on Co)", "starting_structure": "a calculated one from the Materials Project"}, "ground_state": {"method": "r²SCAN+U", "program": "dft", "energy_above_hull_meV_per_atom": 0, "magnetic_order": "none"}, "notes_on_the_results": {"notes": ["The shift to HSE06's gap, of 1.13 eV, is probably set by d or f levels. It would then be false for the other transitions, and this spectrum far from the real one.", "Every transition is moved up by 1.13 eV, which makes the least direct gap 3.52 eV, as in HSE06. The band gap in HSE06 is 2.75 eV, and without phonons nothing is absorbed between the two.", "The transition across r²SCAN+U's least direct gap, at a point near k = (0.28, 0, 0), is weak: its Kane energy 2|p|²/m is 0.64 eV, as a mean over polarisations (0.00 across c and 1.9 along c). The first transition at that point whose mean Kane energy is 1 eV or more lies 1.26 eV higher.", "Some polarisation reaches 1 per μm at 3.52 eV, and at 3.65 eV all of them do, a spread of 0.12 eV. By axis, it is first reached at 3.65 eV across c and 3.52 eV along c.", "Up to 11 eV, the mean ε₂, smoothed, has peaks of 15 at 4.1 eV and 11 at 5.9 eV.", "Sunlight (AM1.5G) offers 3.5 mA/cm² above the band gap of 2.75 eV, of which a film 500 nm thick on a mirror, with no reflection at its front, absorbs 0.4. With only the radiative loss of a perfect absorber with that gap, a film's efficiency would be 0.9%. That counts only direct absorption. With so indirect a gap a real film also absorbs with a phonon's help, as silicon does, and could be far more efficient.", "If this gap lies between the filled and the empty d levels of Co, HSE06 may overstate it, since in pyrite it sets such levels over 1 eV farther apart than GW does (Zhang and Jiang, 2021, Front. Chem. 9, 747972). The onsets would then be too high, and the index too low."]}, "run_times": {"this_property": ["HSE06 single point with band energies (8 atoms, 128 k-points, bands at 4 k-points): 41 s on 16 vCPUs (AMD EPYC).", "r²SCAN+U single point with independent-particle optics, 2 runs (8 atoms, 507 k-points): 18 s (1 k-point for the optics, 22 empty bands) and 4.8 min (32 empty bands) on 4 vCPUs (Intel Xeon).", "Together these used 31 vCPU-minutes."]}}